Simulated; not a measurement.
{"formula": "Na2TlPuCl8", "space_group": "P2/m", "property": "relaxed structure and formation energy", "method": {"name": "r²SCAN+rVV10", "program": "dft", "known_error": "On compounds of Pa to Cm in our tests, with or without rVV10, it missed over 50 measured formation enthalpies by 0.07 to 0.08 eV per atom and 147 volumes by 2.2% on average."}, "notes": ["The values with spin–orbit coupling rest on a further run, with no atom moved and the spins started along c. All the others leave it out. With Pa to Cm we haven't tested the coupling's effect on the formation energy against measurement, and it can differ much between functionals and between programs.", "The hull is built from a list of measured and predicted phases of these elements, in the same method. Most of those were relaxed by a learned potential and then loosely by DFT, which in a few left the potential's cell as it was.", "In our tests the cohesive energies of Th to Cm missed by up to 1 eV per atom.", "Without spin–orbit coupling, which lowers free atoms of Tl, Pb, Bi and Po, the cohesive energy is too high.", "The density takes Pu's mass number as 244.", "A label such as Cl1 counts that element's sites, in the structure's order.", "The formation energy is relative to bcc Na, hcp Tl, distorted δ-Pu (not its usual form, antiferromagnetic in r²SCAN+rVV10, unlike the real metal) and Cl₂ molecules.", "Our list of phases has no other structure of this formula, so none was compared.", "A partly filled 5f shell has several states in r²SCAN, and a calculation can end in one that is up to 0.1 eV per atom above the lowest, with another gap and another ranking of the magnetic orders.", "The moments on plutonium are the spins alone, without the orbital moment, which opposes the spin and is usually as large or larger. The real moments on plutonium, and their order, may be quite different, or they may vanish. With five 5f electrons plutonium's real moment is about 1 μB at most, and with six it is zero, so a larger spin here doesn't mean a larger real moment.", "Plutonium has no stable isotope, so this crystal is radioactive.", "Its gap is called direct or indirect in the zone of the magnetic cell, which is twice as large as the crystal's primitive cell and folds its bands. r²SCAN puts the filled 5f levels of plutonium too high and the empty ones too low, so the real gap may be much wider than r²SCAN's, as it was by 1.5 to 2 eV in our tests of three dioxides.", "With spin–orbit coupling a gap in r²SCAN+rVV10 is usually too narrow, so it needn't be nearer the real one than the gap without.", "r²SCAN+rVV10 can choose the wrong magnetic order, or give one to a crystal that really has none."], "caution": "Some of these results are doubtful; see the notes after them.", "structure": {"cell": {"a": 6.165, "b": 8.294, "c": 6.328, "beta": 92.69}, "sites": [["Na", "2i", 0, 0.2482, 0], ["Tl", "1g", 0.5, 0, 0.5], ["Pu", "1h", 0.5, 0.5, 0.5], ["Cl", "2m", 0.2562, 0, 0.1727], ["Cl", "2n", 0.2396, 0.5, 0.1548], ["Cl", "4o", 0.267, 0.2428, 0.654]], "relaxed_in": "r²SCAN+rVV10", "before_relaxation": {"source": "a calculated one from the Alexandria database", "space_group": "P2/m", "cell": {"a": 6.337, "b": 8.896, "c": 6.486, "beta": 94.67}, "sites": [["Na", "2i", 0, 0.2523, 0], ["Tl", "1g", 0.5, 0, 0.5], ["Pu", "1h", 0.5, 0.5, 0.5], ["Cl", "2m", 0.1915, 0, 0.1798], ["Cl", "2n", 0.2259, 0.5, 0.1816], ["Cl", "4o", 0.2924, 0.2852, 0.6676]]}}, "values": {"formation_energy_eV_per_atom": -1.827, "energy_above_hull_meV_per_atom": 50, "cohesive_energy_eV_per_atom": 3.4, "band_gap_eV": 0.22, "gap_is_direct": true, "least_direct_gap_eV": 0.22, "density_g_per_cm3": 4.0, "volume_Å3_per_atom": 26.94, "magnetic_order": "antiferromagnetic", "kind_of_order_is_decided_in_this_method": false, "net_moment_μB_per_formula_unit": 0.0, "formation_energy_with_spin_orbit_eV_per_atom": -1.811, "band_gap_with_spin_orbit_eV": 0.0, "dimensions_of_bonding": 3, "is_polar": false, "nearest_neighbours_Å": {"Tl–Cl": 2.5, "Pu–Cl": 2.65, "Na–Cl": 2.71}, "neighbours": {"Na": "6 Cl (2 at 2.71, 2 at 2.79 and 2 at 2.80 Å) [NaCl₆ octahedron, angles 79 to 98°]", "Tl": "6 Cl (2 at 2.50 and 4 at 2.68 Å) [TlCl₆ octahedron, angles 83 to 97°]", "Pu": "6 Cl (2 at 2.65 and 4 at 2.77 Å) [PuCl₆ octahedron, angles 79 to 101°]", "Cl1": "1 Tl at 2.50 Å and 2 Na at 2.79 Å", "Cl2": "1 Pu at 2.65 Å and 2 Na at 2.71 Å", "Cl3": "1 Tl at 2.68 Å, 1 Pu at 2.77 Å and 1 Na at 2.80 Å"}, "lowest_mixture_of_other_formulas": [{"formula": "Na3TlCl6", "space_group": "P-31c", "share_of_atoms": 0.417, "formation_energy_eV_per_atom": -1.665, "structure_is_by_analogy": true}, {"formula": "PuCl4", "space_group": "C2/c", "share_of_atoms": 0.312, "formation_energy_eV_per_atom": -2.151, "structure_is_by_analogy": true}, {"formula": "Tl2PuCl6", "space_group": "P2_1/c", "share_of_atoms": 0.188, "formation_energy_eV_per_atom": -1.772, "structure_is_by_analogy": true}, {"formula": "NaCl", "space_group": "Fm-3m", "share_of_atoms": 0.083, "formation_energy_eV_per_atom": -2.147, "structure_is_from": "the Materials Project"}], "energy_above_that_mixture_meV_per_atom": 50}, "notes_on_the_results": {"notes": ["DFT reaches this structure both by itself and after a learned potential has taken the relaxation's first steps. No distortion of lower symmetry was looked for, except any that an order of spins or orbitals brings, so the crystal may be unstable against one.", "The lowest orders that were compared lie within 1 meV per magnetic atom of each other, so in this method the crystal would order only below about 10 K, if at all, unless other pairs of spins couple more strongly.", "The crystal's relaxation moved far from the starting structure.", "Through its 6 Cl, Na shares edges with 2 Na, and corners with 4 Tl and 4 Pu. Through its 6 Cl, Tl shares edges with 2 Pu, and corners with 8 Na. Through its 6 Cl, Pu shares edges with 2 Tl, and corners with 8 Na.", "The magnetic order is undecided, since the lowest states are too close to rank with confidence.", "With spin–orbit coupling it has no gap, as the valence and conduction bands touch."]}, "run_times": {"relaxation_and_ground_state": ["The learned potential PET-OMat, first guess at the structure, which DFT may not use (12 atoms): 7 s on 4 vCPUs (AMD EPYC).", "r²SCAN+rVV10 single point, 5 runs (12 atoms, spin-polarised): from 31 s (36 k-points, light settings) to 2.5 min (36 k-points) on 4 vCPUs (Intel Xeon), summing to 6.0 min.", "r²SCAN+rVV10 single point, 20 runs (spin-polarised): from 11 s (24 atoms, 20 k-points, light settings) to 84 s (24 atoms, 30 k-points, light settings) on 16 vCPUs, summing to 11 min.", "r²SCAN+rVV10 relaxation, 4 runs (12 atoms, spin-polarised): from 36 s (36 k-points, 4 steps) to 16 min (108 k-points, 22 steps) on 16 vCPUs, summing to 25 min.", "r²SCAN+rVV10 single point with band energies, 3 runs (24 atoms, spin-polarised): from 36 s (63 k-points, bands at 28 k-points) to 3.4 min (63 k-points, bands at 91 k-points) on 16 vCPUs, summing to 5.1 min.", "r²SCAN+rVV10+SOC single point with band energies (24 atoms, 24 k-points, bands at 9 k-points): 6.6 min on 16 vCPUs (Intel Xeon).", "Together these used 13 vCPU-hours."]}}